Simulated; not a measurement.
{"formula": "SrSnO3", "space_group": "C2/m", "property": "electric field gradients and quadrupole couplings", "method": {"name": "r²SCAN", "program": "dft", "known_error": "In our tests on 74 crystals, 83 quadrupole couplings of various elements lay typically 10% from the measured ones, and within 25% four times in five, though small ones can be far off."}, "notes": ["The gradients are for atoms at rest. Vzz is the tensor's principal value of largest size. A coupling is the size of eQVzz/h, for the isotope's tabulated quadrupole moment Q (Stone, IAEA, INDC(NDS)-0833, 2021). A site's number counts its element's sites in the structure's order.", "Spin–orbit coupling is left out, which can move the gradients at and beside Sn. In our tests it moved some heavy elements' by next to nothing, and Bi's in Bi₂Se₃ by over half.", "The remaining notes are on the crystal's structure and ground state.", "The gap in r²SCAN is typically 20 to 30% too narrow, by our tests."], "structure": {"cell": {"a": 11.281, "b": 3.937, "c": 6.753, "beta": 96.75}, "sites": [["Sr", "4i", 0.1287, 0, 0.3755], ["Sn", "4i", 0.3709, 0, 0.0871], ["O", "4i", 0.1757, 0, 0.9769], ["O", "4i", 0.3407, 0, 0.3733], ["O", "4i", 0.4461, 0, 0.8195]], "relaxed_in": "r²SCAN", "starting_structure": "a calculated one from the Alexandria database"}, "values": {"sites": {"Sr": {"Vzz_1e21_V_per_m2": 11.2, "asymmetry": 0.58, "isotope": "87Sr", "quadrupole_coupling_size_MHz": 82.9, "highest_NQR_line_MHz": 13.4}, "Sn": {"Vzz_1e21_V_per_m2": -11.3, "asymmetry": 0.34}, "O1": {"Vzz_1e21_V_per_m2": -7.3, "asymmetry": 0.54, "Vzz_axis": "at 86° to its shortest bond (to Sn)", "isotope": "17O", "quadrupole_coupling_size_MHz": 4.52, "highest_NQR_line_MHz": 1.29}, "O2": {"Vzz_1e21_V_per_m2": 7.32, "asymmetry": 0.2, "Vzz_axis": "towards a neighbouring Sn", "isotope": "17O", "quadrupole_coupling_size_MHz": 4.53, "highest_NQR_line_MHz": 1.35}, "O3": {"Vzz_1e21_V_per_m2": 6.81, "asymmetry": 0.6, "Vzz_axis": "at 34° to its shortest bond (to Sn)", "isotope": "17O", "quadrupole_coupling_size_MHz": 4.22, "highest_NQR_line_MHz": 1.19}}}, "measured": ["Measured on SrSnO3 (Pnma): field gradient asymmetry 0.73 (for Sr, by nuclear magnetic resonance).", "Measured on SrSnO3 (Pnma): quadrupole coupling 31.6 MHz (for Sr, for ⁸⁷Sr, by nuclear magnetic resonance)."], "ground_state": {"method": "r²SCAN", "program": "dft", "energy_above_hull_meV_per_atom": 124, "magnetic_order": "none"}, "notes_on_the_results": {"notes": ["By Löwdin's projections, O1's p orbital along the axis of Vzz holds 1.82 electrons, and the two across it 1.63 each on average; O2's p orbital along the axis of Vzz holds 1.55 electrons, and the two across it 1.75 each on average; O3's p orbital along the axis of Vzz holds 1.57 electrons, and the two across it 1.74 each on average. These counts move charge from anions to cations, so they compare only between sites with like neighbours, and to about 0.03 electron. In our tests an imbalance of under 0.2 electron followed the gradient poorly.", "The remaining notes are on the crystal's structure and ground state.", "The crystal lies 124 meV per atom above another structure of this formula, a measured one (COD 9014162) in space group Pnma."]}, "run_times": {"this_property": ["r²SCAN single point with electric field gradients (10 atoms, 288 k-points): 16 s on 4 vCPUs (Intel Xeon).", "r²SCAN single point (10 atoms, 288 k-points): 22 s on 4 vCPUs (Intel Xeon).", "Together these used 2.5 vCPU-minutes."]}}